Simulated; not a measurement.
{"formula": "LaCu2Al2", "space_group": "I4/mmm", "property": "Bader charges", "method": {"name": "r²SCAN, with Bader's analysis of the density", "program": "our DFT code", "known_error": "In our tests on over 100 crystals, our DFT code's and VASP's mean charges of an element differed by 0.01 e in the median, and by about 0.3 e at most, in perchlorates, where our DFT code's match a calculation with all the electrons."}, "notes": ["A Bader charge is not an oxidation state: in a salt it's usually smaller, and in an alloy it also counts how the atoms share the space.", "Our own script averages the atoms' charges, and gives any maximum of the density on a bond between two like atoms of a non-metal or metalloid to those atoms.", "Electrons between the atoms, as in an electride, count as an atom's unless the density has a maximum there."], "values": {"mean_charges_e": {"La": 1.49, "Cu": -1.38, "Al": 0.64}, "mean_basin_volumes_Å3": {"La": 22.5, "Cu": 21.5, "Al": 14.7}}, "structure": {"cell": {"a": 4.396, "c": 9.81}, "sites": [["La", "2a", 0, 0, 0], ["Cu", "4d", 0, 0.5, 0.25], ["Al", "4e", 0, 0, 0.3652]], "relaxed_in": "r²SCAN", "starting_structure": "a calculated one from the Alexandria database"}, "ground_state": {"method": "r²SCAN", "program": "our DFT code", "energy_above_hull_meV_per_atom": 66, "magnetic_order": "none"}, "notes_on_the_results": {"notes": ["The remaining notes are on the crystal's structure and ground state.", "Another structure of this formula, one from Alexandria in space group I4/mmm too but with its atoms arranged differently, lies 47 meV per atom below the crystal."]}, "run_times": {"this_property": ["Our DFT code, r²SCAN single point with Bader charges (5 atoms, 972 k-points): 31 s on 4 vCPUs (Intel Xeon)."]}}